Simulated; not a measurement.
{"formula": "Al2BiSb", "space_group": "I-42d", "property": "spin–orbit splittings at the band edges", "method": {"name": "r²SCAN with spin–orbit coupling", "program": "dft", "known_error": "In our tests on 11 semiconductors with no atom heavier than tellurium, r²SCAN's split-off energies were typically 5% under the measured ones (in Carrier and Wei, arXiv:cond-mat/0403409), while its gaps are usually too narrow, and its spin splittings have had only one test against measurement (Sakano et al., arXiv:1205.3005)."}, "notes": ["The bands, and so the gap, were made self-consistent with spin–orbit coupling, with no atom moved.", "The remaining notes are on the crystal's structure and ground state.", "The ground state's two gaps alone don't show whether spin–orbit coupling has inverted the bands.", "Without spin–orbit coupling, the gap in r²SCAN+rVV10 of a compound of Pb, Bi or Po can be far wider than the real one, as it is in PbTe and Bi₂Te₃.", "With spin–orbit coupling a gap in r²SCAN+rVV10 is usually too narrow, unless the bands are inverted, so it needn't be nearer the real one than the gap without."], "caution": "Some of these results are doubtful; see the notes after them.", "values": {"r²SCAN_gap_without_the_coupling_eV": 1.11, "r²SCAN_gap_with_the_coupling_eV": 0.73, "valence_top_at": "Γ", "conduction_bottom_at": "Γ", "valence_split_off_energy_eV": 1.4, "valence_spin_splitting_meV": 0, "valence_spin_splitting_coefficient_α_eV_Å": "under 0.05", "conduction_spin_splitting_meV": 0, "conduction_spin_splitting_coefficient_α_eV_Å": "under 0.05"}, "structure": {"cell": {"a": 6.247, "c": 12.489}, "sites": [["Al", "8d", 0.2591, 0.25, 0.125], ["Bi", "4a", 0, 0, 0], ["Sb", "4b", 0, 0, 0.5]], "relaxed_in": "r²SCAN+rVV10", "starting_structure": "a calculated one from the Alexandria database"}, "ground_state": {"method": "r²SCAN+rVV10", "program": "dft", "energy_above_hull_meV_per_atom": 14, "magnetic_order": "none"}, "notes_on_the_results": {"notes": ["In so narrow a gap the coupling may have inverted the bands, which this calculation doesn't check.", "Without the coupling, the valence edge at Γ has three levels within 12 meV. With it, the second pair of levels there lies 12 meV lower than the first, and the third 1.41 eV lower. That fits one threefold level which the crystal field has split, with a split-off energy of 1.40 eV, though the levels' orbitals weren't examined.", "Without the coupling, the conduction edge isn't a threefold level that lies clear of the other bands, so it gets no split-off energy.", "Spins at the valence edge: the band's two branches lie within 1 meV of each other. Near Γ they have no splitting that is linear in k, or one with a coefficient under 0.05 eV Å.", "Spins at the conduction edge: the band's two branches lie within 1 meV of each other. Near Γ they have no splitting that is linear in k, or one with a coefficient under 0.05 eV Å."]}, "run_times": {"this_property": ["r²SCAN single point, 2 runs (8 atoms): 5 s (36 k-points) and 8 s (147 k-points) on 4 vCPUs (AMD EPYC).", "r²SCAN single point with band energies, 2 runs (8 atoms, 36 k-points): 6 s (bands at 14 k-points) and 10 s (bands at 49 k-points) on 4 vCPUs (AMD EPYC).", "r²SCAN+SOC single point with band energies (8 atoms, 36 k-points, with a search for the band edges over many further k-points): 18 s on 16 vCPUs (AMD EPYC).", "Together these used 6.7 vCPU-minutes."]}}